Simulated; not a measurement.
{"film": "hydrogenated amorphous silicon carbide (SiC:H) with 42% H", "guest": "Mo", "method": "Plane-wave PAW DFT in our DFT code, at Γ, in fixed periodic cells with one added atom of the guest. Many starts were proposed by a learned potential, and r²SCAN found every structure here, with a cutoff of 330 eV, coarse grids and a held total spin. Energies are single points at those structures, with a free spin and the program's search for lower electronic states, in r²SCAN, r²SCAN+rVV10 and PBEsol at 570 eV, and in HSE06 and DD-PBE0 at 510 eV. (The cutoffs are smooth, and the program's warnings quote their upper ends, 10% higher.) Another method may prefer another site, spin or path than r²SCAN's. DD-PBE0 is PBE0 with 1/ε∞ of exact exchange, here 0.24. A full shell with a wide gap was tested for a magnetic state only in r²SCAN. There is no spin–orbit coupling, and no thermal or zero-point term. A cell's highest filled and lowest empty Kohn–Sham levels are given where they lie at the guest, shifted for its images, which can put them outside the gap.", "cells": "The film is modelled by 5 periodic cells, with no surface, which were chosen from 12 for a low energy and a wide gap. Each was built from chosen groups, with no dangling bond, by Wooten, Winer and Weaire's bond switching on our own rough springs, at a chosen 1.95 g/cm³, so its chemistry is assumed, and a deposited film has more defects. The learned potential PET-MAD-S 1.6 then relaxed each, with or without a brief anneal, and kept whichever of 70 or more local disturbances lowered it, and r²SCAN+rVV10 relaxed it to zero stress. This record uses 3 of them.", "check_against_measurements": "We found no measured energy of solution or charge level to check these against. Ten ions' bonds in silica, two silicate glasses and As₂Se₃ were a mean of 3.7% from those in X-ray absorption, and mostly too long, which missed our mark of 3%. The measured ions have compensating charges nearby, which these lack, and six are in a glass of another composition.", "known_errors": "Cells scatter by a median 0.14 eV, and in 10 trials another seed's first search moved the stablest energy by a mean of 0.15 eV (each about 6% of a typical one), and at worst by 0.65 eV. In cells four times as large, 9 energies at charge +1 moved by a mean of 0.02 eV (about 1%), 16 at +2 by 0.10 eV (2%), and 10 at higher charges by 0.25 eV (5%), and at worst by 0.53 eV. About a tenth of charged sites have a potential that is centred away from the guest, and can be further off. VASP's r²SCAN, at the same structures, differed from 21 energies of solution by a mean of 0.04 eV (1.5%). A search twice as hard found a site over 0.1 eV lower for 16 of 81 charges, and ended that much higher for 3. Real films have rarer and deeper sites, and other defects, than a few small cells do, and their density may differ.", "film_alone": {"atoms_in_a_cell": {"Si": 40, "C": 44, "H": 60}, "density_g_per_cm3": 1.98, "r²SCAN_permittivity_at_Γ_as_a_median_of_three_cells": {"static": 5.76, "optical": 4.25}, "gap_at_Γ_eV": {"r²SCAN": 3.09, "r²SCAN+rVV10": 3.06, "PBEsol": 2.67, "HSE06": 3.7, "DD-PBE0": 4.37}}, "definitions": "An energy of solution is that of moving one atom from its own crystal (bcc Mo, relaxed in each semilocal method on a dense mesh), or from the vacuum, to the lowest site found in a cell. Any electrons go to or from the middle of that method's gap. A real contact sets another Fermi level, and each eV higher adds the charge × 1 eV, so a negative energy needn't mean that the metal dissolves. A charge is the whole cell's, and needn't be the guest's oxidation state. Its images are corrected by Kumagai and Oba's scheme. Charges from 0 to +3 were tried. A learned potential relaxed over 100 starts in a cell, in its voids and its bonds, and at each charge r²SCAN relaxed the lowest few and some others. The guest replaces no atom, so a slow reaction with the film could end lower. A charge has values only if r²SCAN leaves no loose electron, hole or spin in the film in at least half of the cells, though the film's own bonds may take up or give a pair of electrons. A level under 0 or over the gap lies in a band. Two of the film's atoms count as bonded up to 0.33 Å over their covalent radii's sum, unless both are Si, Ge, B or P and they share two or more N, O or C neighbours. A bond is listed as broken or made only if their distance also changes by over 0.5 Å, and a metal's contacts with metals, Si or Ge aren't listed.", "stablest_charge_at_mid-gap": {"r²SCAN": "0", "r²SCAN+rVV10": "0", "PBEsol": "0", "HSE06": "0", "DD-PBE0": "0"}, "its_mean_energy_of_solution_eV": {"from_its_crystal": {"r²SCAN": 2.58, "r²SCAN+rVV10": 2.54, "PBEsol": 2.28}, "from_the_free_atom": {"r²SCAN": -3.03, "r²SCAN+rVV10": -3.45, "PBEsol": -4.84, "HSE06": -2.7, "DD-PBE0": -2.73}}, "references'_moments_μB": {"the_free_atom": 6.0}, "mean_charge_levels_over_the_valence_edge_eV": {"r²SCAN": {"+2/+1": -0.01, "+1/0": 0.79}, "r²SCAN+rVV10": {"+2/+1": -0.02, "+1/0": 0.78}, "PBEsol": {"+2/+1": -0.13, "+1/0": 0.47}, "HSE06": {"+2/+1": 0.34, "+1/0": 1.2}, "DD-PBE0": {"+2/+1": 0.66, "+1/0": 1.53}}, "methods_agree_on": {"the_stablest_charge": true, "the_sign_from_its_crystal": true, "the_sign_from_the_free_atom": true}, "by_charge": {"0": {"mean_from_its_crystal_eV": {"r²SCAN": 2.58, "r²SCAN+rVV10": 2.54, "PBEsol": 2.28}, "mean_from_the_free_atom_eV": {"r²SCAN": -3.03, "r²SCAN+rVV10": -3.45, "PBEsol": -4.84, "HSE06": -2.7, "DD-PBE0": -2.73}, "r²SCAN_lowest_sites": {"cell 1": {"from_its_crystal_eV": 2.89, "film's_bonds_changed": {"broken": {"Si–H": 1}}, "neighbours_Å": "H 1.71, H 1.72, H 2.08, Si 2.21, Si 2.34, C 2.45, Si 2.53, Si 2.64", "cell's_moment_μB": 0, "highest_filled_level": {"over_the_film's_valence_edge_eV": 0.97, "share_on_the_guest": 0.47}, "atoms_within_3.6_Å_of_the_guest_xyz": "H -0.16 -1.32 1.07; H -0.70 0.50 1.49; H 1.38 -0.58 1.45; Si -0.63 -1.46 -1.54; Si -1.07 2.03 0.42; C 0.71 2.31 -0.42; C 2.16 0.21 1.29; Si 2.21 1.19 -0.31; Si -2.20 0.72 -1.26; Si 1.13 -0.27 -2.78; H -1.62 -2.49 0.77; H 2.07 0.90 2.12; C 2.71 0.28 -1.91; Si -0.11 2.61 -2.17; C -1.79 2.62 -1.30; H -3.24 0.65 0.95; H 0.77 -3.23 -0.93; C -3.58 0.38 -0.05"}, "cell 2": {"from_its_crystal_eV": 2.69, "film's_bonds_changed": {"broken": {"Si–H": 2, "Si–C": 1}, "made": {"Si–H": 1}}, "neighbours_Å": "H 1.68, H 1.71, H 1.84, C 2.23, H 2.28, Si 2.38, Si 2.51", "cell's_moment_μB": 0, "highest_filled_level": {"over_the_film's_valence_edge_eV": 0.88, "share_on_the_guest": 0.48}, "lowest_empty_level": {"over_the_film's_valence_edge_eV": 2.57, "share_on_the_guest": 0.32}, "atoms_within_3.6_Å_of_the_guest_xyz": "H -0.16 1.01 1.33; H -1.58 0.13 0.63; H -0.93 1.47 -0.58; C 1.10 0.37 -1.90; H 1.03 -1.85 -0.85; Si 1.92 1.10 0.86; Si -0.56 -2.06 1.32; C 1.10 -2.27 0.17; Si -0.05 1.83 -1.86; H -0.04 -0.20 2.88; H -1.13 -2.09 -1.71; Si 0.53 -0.87 -3.12; H -2.88 1.37 0.92; H 1.58 1.63 2.48; C -1.12 -1.71 -2.74; Si 2.94 -1.77 0.58; H -2.92 -1.90 0.52; C 3.16 -0.16 1.64"}, "cell 3": {"from_its_crystal_eV": 2.18, "film's_bonds_changed": {"broken": {"Si–C": 3, "Si–H": 1}, "made": {"Si–C": 1, "C–C": 1}}, "neighbours_Å": "H 1.71, H 1.82, Si 2.26, Si 2.30, H 2.35, Si 2.52, C 2.62, Si 2.92", "cell's_moment_μB": 0, "highest_filled_level": {"over_the_film's_valence_edge_eV": 0.4, "share_on_the_guest": 0.28}, "lowest_empty_level": {"over_the_film's_valence_edge_eV": 2.57, "share_on_the_guest": 0.21}, "atoms_within_3.6_Å_of_the_guest_xyz": "H 0.75 -1.35 -0.74; H -1.18 -1.36 0.30; Si 2.21 0.11 -0.47; Si 0.75 -0.20 2.16; H -0.17 -0.05 -2.34; Si 0.83 2.28 -0.67; C -1.15 2.32 -0.39; Si -1.70 -0.97 1.83; H -2.42 -0.73 -1.32; Si -1.87 1.79 1.35; C -0.70 0.71 -2.95; Si -2.06 1.59 -1.97; H 0.91 -3.11 -0.73; H 2.79 -0.27 -1.81; C -3.08 0.14 -1.46; C -3.06 0.28 1.59; C -0.66 -0.56 3.38; H -0.78 -3.43 -0.55; H 0.07 -2.83 2.19"}}}, "+1": {"mean_from_its_crystal_eV": {"r²SCAN": 3.34, "r²SCAN+rVV10": 3.29, "PBEsol": 3.14}, "mean_from_the_free_atom_eV": {"r²SCAN": -2.27, "r²SCAN+rVV10": -2.7, "PBEsol": -3.97, "HSE06": -2.06, "DD-PBE0": -2.08}, "r²SCAN_lowest_sites": {"cell 1": {"from_its_crystal_eV": 3.67, "charge_correction_in_that_eV": 0.25, "film's_bonds_changed": {"broken": {"Si–H": 1}}, "neighbours_Å": "H 1.71, H 1.77, H 2.08, Si 2.21, Si 2.36, C 2.42, Si 2.61, Si 2.66", "cell's_moment_μB": 1.0, "guest's_Hirshfeld_moment_μB": 0.71, "highest_filled_level": {"over_the_film's_valence_edge_eV": -0.52, "share_on_the_guest": 0.4}, "lowest_empty_level": {"over_the_film's_valence_edge_eV": 0.86, "share_on_the_guest": 0.48}, "atoms_within_3.6_Å_of_the_guest_xyz": "H -0.82 -0.11 1.50; H -0.07 -1.77 0.16; H 1.38 -0.63 1.43; Si -0.61 -1.44 -1.57; Si -1.08 2.04 0.46; C 0.71 2.28 -0.39; C 2.13 0.19 1.31; Si 2.27 1.26 -0.24; Si -2.22 0.75 -1.26; Si 1.14 -0.26 -2.80; H 1.99 0.87 2.15; H -1.65 -2.49 0.85; C 2.67 0.27 -1.82; Si -0.10 2.60 -2.15; C -1.78 2.62 -1.25; H -3.23 0.63 0.99; H 0.83 -3.30 -0.94; C -3.56 0.35 -0.01"}, "cell 2": {"from_its_crystal_eV": 3.12, "charge_correction_in_that_eV": 0.26, "film's_bonds_changed": {"broken": {"Si–C": 1, "Si–H": 1}, "made": {"Si–H": 1}}, "neighbours_Å": "H 1.68, H 1.80, H 1.95, C 2.16, H 2.24, Si 2.39", "cell's_moment_μB": 1.0, "guest's_Hirshfeld_moment_μB": 0.75, "highest_filled_level": {"over_the_film's_valence_edge_eV": -0.12, "share_on_the_guest": 0.49}, "lowest_empty_level": {"over_the_film's_valence_edge_eV": 1.13, "share_on_the_guest": 0.46}, "atoms_within_3.6_Å_of_the_guest_xyz": "H -0.35 1.16 1.16; H -1.04 1.33 -0.62; H -0.83 -0.78 1.58; C 1.08 0.33 -1.85; H 0.91 -1.90 -0.75; Si 1.94 1.08 0.88; C 1.03 -2.33 0.26; Si -0.07 1.81 -1.83; Si -0.57 -2.32 1.36; H -1.16 -2.16 -1.68; H -0.14 0.03 3.07; Si 0.50 -0.93 -3.08; H -2.89 1.29 0.96; H 1.55 1.59 2.47; C -1.15 -1.76 -2.70; H -2.83 -1.93 0.40; Si 2.92 -1.82 0.62; H 0.71 -1.50 3.12; C 3.13 -0.21 1.67"}, "cell 3": {"from_its_crystal_eV": 3.25, "charge_correction_in_that_eV": 0.27, "film's_bonds_changed": {"broken": {"Si–C": 1, "Si–H": 1}}, "neighbours_Å": "H 1.82, H 2.00, C 2.17, Si 2.28, H 2.34, Si 2.44, Si 2.44, C 2.50", "cell's_moment_μB": 1.0, "guest's_Hirshfeld_moment_μB": 0.59, "lowest_empty_level": {"over_the_film's_valence_edge_eV": 0.44, "share_on_the_guest": 0.4}, "atoms_within_3.6_Å_of_the_guest_xyz": "H 1.12 -1.39 -0.34; H -1.14 -1.51 0.66; C 0.07 1.35 1.70; Si 2.21 -0.02 -0.56; H -0.23 -0.23 -2.32; Si 0.76 2.17 -0.80; Si 0.62 -0.26 2.34; C -1.28 2.09 -0.47; Si -1.81 1.53 1.38; H -2.48 -0.96 -1.29; C -0.80 0.48 -2.95; Si -2.01 -1.33 1.97; Si -2.19 1.36 -1.99; H 2.67 -0.36 -1.94; C -3.16 -0.12 -1.45; H 0.82 -3.36 -0.66; C -3.16 0.02 1.57; C -0.91 -0.73 3.37"}}}, "+2": {"mean_from_its_crystal_eV": {"r²SCAN": 4.9, "r²SCAN+rVV10": 4.84, "PBEsol": 4.61}, "mean_from_the_free_atom_eV": {"r²SCAN": -0.71, "r²SCAN+rVV10": -1.15, "PBEsol": -2.51, "HSE06": -0.54, "DD-PBE0": -0.56}, "r²SCAN_lowest_sites": {"cell 1": {"from_its_crystal_eV": 5.29, "charge_correction_in_that_eV": 1.01, "film's_bonds_changed": {"broken": {"Si–C": 1}}, "neighbours_Å": "H 1.77, C 1.95, H 2.03, C 2.34, Si 2.39, Si 2.44, Si 2.49", "cell's_moment_μB": 0, "lowest_empty_level": {"over_the_film's_valence_edge_eV": 0.5, "share_on_the_guest": 0.29}, "atoms_within_3.6_Å_of_the_guest_xyz": "H -0.81 -0.49 -1.50; C 1.12 -0.94 1.29; H 0.83 0.54 -1.77; C -0.97 0.71 2.01; Si -2.29 0.32 0.62; Si 0.75 1.60 1.68; C 0.42 1.58 -1.83; Si -0.62 2.37 -0.46; Si -1.59 -1.82 -1.01; Si 2.75 -0.54 0.19; H -0.86 -0.11 2.72; Si 0.45 -2.67 1.03; C -0.10 -2.93 -0.74; C -2.91 -1.43 0.30; C 0.39 3.16 0.83; C 3.21 1.18 -0.61; H 0.95 -0.47 -3.38; Si 1.34 -2.60 -2.06"}, "cell 2": {"from_its_crystal_eV": 4.81, "charge_correction_in_that_eV": 1.06, "film's_bonds_changed": {"broken": {"Si–C": 1, "Si–H": 2}, "made": {"Si–H": 2}}, "neighbours_Å": "H 1.68, H 1.85, H 1.96, C 2.13, H 2.24, Si 2.44", "cell's_moment_μB": 2.0, "guest's_Hirshfeld_moment_μB": 1.53, "lowest_empty_level": {"over_the_film's_valence_edge_eV": -0.25, "share_on_the_guest": 0.52}, "atoms_within_3.6_Å_of_the_guest_xyz": "H -0.42 1.14 1.15; H -1.01 1.43 -0.59; H -0.95 -0.80 1.52; C 0.98 0.40 -1.85; H 0.75 -1.94 -0.83; Si 1.93 1.17 0.91; C 0.88 -2.27 0.21; Si -0.18 1.87 -1.92; Si -0.70 -2.35 1.36; H -1.30 -2.11 -1.71; H -0.27 0.09 3.06; Si 0.39 -0.89 -3.11; H 1.46 1.64 2.45; Si 2.81 -1.78 0.58; H -3.00 1.31 0.94; C 3.02 -0.18 1.65; C -1.26 -1.71 -2.73; H 0.57 -1.45 3.09; H -2.95 -1.91 0.42"}, "cell 3": {"from_its_crystal_eV": 4.61, "charge_correction_in_that_eV": 0.92, "film's_bonds_changed": {"broken": {"Si–C": 1, "Si–Si": 1, "C–H": 1}, "made": {"Si–H": 1, "Si–C": 1}}, "neighbours_Å": "H 1.78, H 1.80, H 1.95, C 2.18, Si 2.49, C 2.58", "guest's_Bader_charge_e": 0.68, "cell's_moment_μB": 0, "highest_filled_level": {"over_the_film's_valence_edge_eV": -0.9, "share_on_the_guest": 0.37}, "lowest_empty_level": {"over_the_film's_valence_edge_eV": 0.43, "share_on_the_guest": 0.43}, "atoms_within_3.6_Å_of_the_guest_xyz": "H 1.06 -1.18 -0.81; H 0.90 -1.11 1.09; H -1.13 -1.45 0.64; C 0.05 1.41 1.66; Si 2.17 0.16 -0.77; Si 0.57 -0.15 2.41; Si 0.71 2.22 -0.85; C -1.30 2.17 -0.54; Si -1.83 1.60 1.33; H -2.37 -0.83 -1.25; Si -2.03 -1.23 1.93; Si -2.26 1.48 -2.03; C -3.11 -0.05 -1.48; H 0.76 -3.27 -0.77; H 2.71 -0.06 -2.14; C -3.18 0.12 1.52; C -0.96 -0.65 3.36; H -1.12 -0.27 -3.39"}}}}, "charges_with_no_value": {"+3": "In r²SCAN a hole lies in the film, or in a new bond between its anions, in most or all of the cells."}, "doubts": ["Some of these results are doubtful; see the notes after them."], "notes_on_the_results": {"doubts": ["No lower charge than the stablest was tried.", "At charge +2, the cells' sites rank quite differently in PBEsol than in r²SCAN, so the mean there is probably too high, and its levels unsure."]}, "run_times": ["the guest's starting places, by geometry alone, 3 runs: 17 to 19 s each on 4 vCPUs (AMD EPYC).", "relaxations with a learned potential, and not DFT, 24 runs (145 atoms): 5 to 27 s each on one shared H100.", "relaxations at each charge, in r²SCAN at the searches' cutoff, in our DFT code, 3 runs (145 atoms): 160 to 177 s each on one H200.", "single points in r²SCAN, then r²SCAN+rVV10, then PBEsol, with the search for lower states, in our DFT code, 12 runs (144 to 145 atoms): 31 to 284 s each on 8 vCPUs (AMD EPYC).", "single points in HSE06, then DD-PBE0, with the search for lower states, in our DFT code, 12 runs (144 to 145 atoms): 13 to 35 s each on one H200.", "relaxations of the film with the guest taken out, in r²SCAN at the searches' cutoff, in our DFT code, 3 runs (144 atoms): 194 to 237 s each on 4 vCPUs (AMD EPYC).", "relaxations at each charge, in r²SCAN at the searches' cutoff, in our DFT code (145 atoms): 837 s on 4 vCPUs (AMD EPYC).", "single points in r²SCAN, with the search for lower states, in our DFT code (144 atoms): 151 s on 8 vCPUs (AMD EPYC).", "the free atom in r²SCAN, in our DFT code (1 atoms): 24 s on 8 vCPUs (AMD EPYC).", "the free atom in r²SCAN+rVV10, in our DFT code (1 atoms): 32 s on 8 vCPUs (AMD EPYC).", "the free atom in PBEsol, in our DFT code (1 atoms): 15 s on 8 vCPUs (AMD EPYC).", "the free atom in HSE06, in our DFT code (1 atoms): 23 s on 8 vCPUs (AMD EPYC).", "the free atom in DD-PBE0, in our DFT code (1 atoms): 22 s on 8 vCPUs (AMD EPYC).", "the guest's own crystal, relaxed in r²SCAN, in our DFT code (1 atoms): 11 s on 8 vCPUs (AMD EPYC).", "the guest's own crystal, relaxed in r²SCAN+rVV10, in our DFT code (1 atoms): 14 s on 8 vCPUs (AMD EPYC).", "the guest's own crystal, relaxed in PBEsol, in our DFT code (1 atoms): 8 s on 8 vCPUs (AMD EPYC)."]}